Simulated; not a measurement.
{"formula": "MnPt3", "space_group": "I4/mmm", "property": "plasma frequency and Fermi velocity", "method": {"name": "r²SCAN", "program": "The DFT code and BoltzTraP2 26.3.1", "known_error": "In our tests on 28 metals, its plasma frequencies missed the measured ones by 13% in the median and were mostly too high, most of all in the magnets Fe and FeSn, at 1.7 and 2.6 times the measured."}, "notes": ["BoltzTraP2 interpolated the bands from 588 irreducible k-points. The sums over the Fermi surface are at 300 K, without spin–orbit coupling. The plasma frequency is Drude's, unscreened. All electrons are taken to have one mean free path λ, which isn't calculated. Correlations that make electrons heavier are left out.", "These are the figures of the magnetic order that is given, and can change much with that order.", "The remaining notes are on the crystal's structure and ground state.", "r²SCAN can give a metal moments that are too large, or that the real one lacks, and can choose the wrong order."], "structure": {"cell": {"a": 3.916, "c": 15.664}, "sites": [["Mn", "4e", 0, 0, 0.1251], ["Pt", "4c", 0, 0.5, 0], ["Pt", "4d", 0, 0.5, 0.25], ["Pt", "4e", 0, 0, 0.3758]], "relaxed_in": "r²SCAN", "starting_structure": "a calculated one from the Alexandria database"}, "values": {"plasma_frequency_eV": 3.56, "rms_fermi_velocity_1e5_m_per_s": 3.44, "resistivity_times_mean_free_path_1e-16_ohm_m2": 14.9, "lowest_plasma_frequency_eV": 1.61, "highest_plasma_frequency_eV": 4.21, "resistivity_times_mean_free_path_along_best_axis_1e-16_ohm_m2": 10.9, "resistivity_times_mean_free_path_along_worst_axis_1e-16_ohm_m2": 57.1}, "ground_state": {"method": "r²SCAN", "program": "dft", "energy_above_hull_meV_per_atom": 22, "magnetic_order": "antiferromagnetic"}, "notes_on_the_results": {"notes": ["The plasma frequency is 4.21 eV in the ab plane and 1.61 along c, with a root mean square of 3.56. On their own k-mesh, these sums have 0.62 states per eV and atom at the Fermi level.", "The resistivity times λ is 10.9 × 10⁻¹⁶ Ω m² in the ab plane and 57.1 along c, with a harmonic mean of 14.9.", "The remaining notes are on the crystal's structure and ground state.", "The crystal lies 22 meV per atom above another structure of this formula, a measured one (COD 1523341) in space group Pm-3m."]}, "run_times": {"this_property": ["r²SCAN single point with band energies, 11 runs (16 atoms, 392 k-points, spin-polarised): from 26 s (bands at 44 k-points) to 79 s (bands at 294 k-points) on 16 vCPUs (AMD EPYC), summing to 9.0 min.", "BoltzTraP2, band interpolation and Boltzmann transport, 4 runs (16 atoms): from 5 s (26 bands, 44 irreducible k-points) to 11 s (24 bands, 588 irreducible k-points) on 4 vCPUs, summing to 28 s.", "Together these used 2.4 vCPU-hours."]}}